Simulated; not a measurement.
{"material": "Rh(111) on Al₂O₃(11−20) (corundum structure)", "family": "metal films on oxides and halides", "design": {"metal": "Rh(111)", "substrate": "Al2O3(11-20)"}, "interface": "Rh(111) on Al₂O₃(11−20) (corundum structure)", "metal_structure": "fcc", "model": "A clean film on a clean face, at 0 K. It is strained to a common cell with at least six of its atoms to a layer, and never to a smaller one or a multiple of that, even where the two lattices match, so it usually meets the face at many different sites. The work of adhesion is the work to part them, or twice the metal's surface energy if that is less. The contact angle follows from it by the Young–Dupré equation.", "method": "r²SCAN+rVV10 with PAW at 450 eV, in the DFT code. The learned potential PET-MAD searched for the face's reconstruction and the film's placing, and DFT relaxed the lowest that it found, with the ceramic's lower half held and the film's outer layers rigid. There is no dipole correction. Each material's crystal and surface energy, and an insulator's band edges, were calculated once beforehand, and aren't among this design's timed runs.", "check_against_measurements": {"summary": "The work of adhesion was compared with published wetting, mostly read at second hand (Harding 1970, Ogino 1973, Li 1992, Gladkikh 2015, and others). Nearly all is of liquid drops, whose works were divided by 0.78, the median ratio of the liquids' measured tensions to the calculated surface energies. On 46 pairs, changes were 0.73 J/m² off, against 0.84 for predicting none, but changes of substrate alone were no better than predicting none, and Fe, Co and Ni on silica came out about 1 J/m² too low. So the least change is supported only for a change of metal. A single contact angle, fitted to all pairs, does better, at 0.60. Pairs that reacted in the laboratory were left out, though some are allowed here, such as Ti on MgO. The angle was not scored, and the height and the barrier are unchecked. Three pairs that were found later, on Y₂O₃ and BaTiO₃, were missed by 0.4 to 0.6 J/m², and leave those figures nearly as they are. Only 16 of the listed crystals were compared, so the rest are unchecked, as are films of Sb, Bi and compounds.", "properties": {"work of adhesion": {"bar": "missed, with an error in a change of 0.73 J/m² where at most 0.45 was allowed, and 73% of signs right where 80% were needed", "least_change_taken_as_resolved": "0.8 J/m²"}}, "failed": {"a work of adhesion's change between two substrates": "an error in a change of 0.68 J/m², against a bar of 0.45 and 0.60 for predicting no change"}}, "work_of_adhesion_J_per_m2": 1.78, "work_to_part_J_per_m2": 1.78, "work_to_part_before_sides_relax_J_per_m2": 2.24, "work_to_part_by_PET_MAD_J_per_m2": 1.16, "given_back_as_sides_relax_J_per_m2": {"film": 0.02, "ceramic": 0.45}, "contact_angle_degrees": 110, "metal_surface_energy_J_per_m2": 2.67, "ceramic_surface_energy_mean_of_both_faces_J_per_m2": 2.51, "first_layer_above_highest_ceramic_atom_angstrom": 1.95, "first_layer_to_nearest_ceramic_atom": {"Rh–O": {"least_angstrom": 2.01, "mean_angstrom": 2.62, "film_atoms": 6, "film_atoms_near_the_least": 3, "near_means_within_angstrom": 0.35}, "Rh–Al": {"least_angstrom": 2.72, "mean_angstrom": 3.02, "film_atoms": 6, "film_atoms_near_the_least": 3, "near_means_within_angstrom": 0.35}}, "in_the_top_angstrom_of_a_cell_of_the_bare_face": "3 O and 4 Al", "area_angstrom2": 35.6, "film_principal_strains": [0.0243, -0.0681], "angle_as_laid_between_film_shortest_in_plane_bond_and_face_shortest_repeat_degrees": 0.0, "k_mesh": [5, 4, 1], "electron_barrier_with_HSE06_edges_eV": 4.01, "ceramic_HSE06_gap_on_its_mesh_eV": 8.16, "barrier_range_over_the_middle_atoms_eV": 0.37, "barrier_definition": "The bulk's HSE06 conduction edge, lined up on the electrostatic potential at the slab's middle atoms, less the slab's r²SCAN+rVV10 Fermi level. The range is the span of those atoms' line-ups. That span is between single sites of a thin, relaxed slab, and isn't the mean's error. In 173 test designs the innermost atoms alone moved the mean by at most about 0.25 eV.", "bulk_HSE06_and_r2SCAN_edges_seconds_on_16_CPUs": 27, "structure_relaxed_by_PET_MAD": {"cell_angstrom": [[0.521, 5.094, 0.0], [-6.986, 0.0, 0.0], [0.0, 0.0, 28.391]], "elements": ["O", "O", "O", "Al", "Al", "Al", "Al", "O", "O", "O", "O", "O", "O", "Al", "Al", "Al", "Al", "O", "O", "O", "O", "O", "O", "Al", "Al", "Al", "Al", "O", "O", "O", "O", "O", "O", "Al", "Al", "Al", "Al", "O", "O", "O", "Rh", "Rh", "Rh", "Rh", "Rh", "Rh", "Rh", "Rh", "Rh", "Rh", "Rh", "Rh", "Rh", "Rh", "Rh", "Rh", "Rh", "Rh", "Rh", "Rh", "Rh", "Rh", "Rh", "Rh"], "positions_angstrom": [[-1.228, 5.091, 5.5], [-4.003, 1.808, 5.752], [-5.955, 3.285, 5.753], [-2.392, 1.327, 6.387], [-0.582, 3.762, 6.388], [-4.218, 3.486, 6.476], [-5.741, 1.606, 6.475], [-0.517, 1.777, 7.044], [-2.457, 3.316, 7.046], [-4.719, 5.094, 7.277], [-4.98, 2.546, 7.971], [-0.229, 4.333, 8.097], [-2.744, 0.761, 8.097], [-5.553, 4.073, 8.82], [-4.406, 1.021, 8.821], [-0.939, 1.064, 8.76], [-2.034, 4.03, 8.76], [-6.23, 0.78, 9.521], [-3.728, 4.314, 9.521], [-1.486, 2.547, 9.713], [-1.748, -0.0, 10.274], [-3.994, 1.76, 10.482], [-5.966, 3.334, 10.482], [-2.306, 1.498, 11.186], [-0.669, 3.596, 11.186], [-4.167, 3.596, 11.191], [-5.793, 1.499, 11.189], [-0.497, 1.773, 11.885], [-2.477, 3.32, 11.886], [-4.717, 5.095, 12.102], [-4.98, 2.546, 12.704], [-0.252, 4.33, 12.899], [-2.721, 0.764, 12.901], [-5.52, 4.045, 13.651], [-4.445, 1.039, 13.639], [-0.916, 1.088, 13.537], [-2.056, 4.003, 13.541], [-6.252, 0.754, 14.231], [-3.708, 4.334, 14.232], [-1.48, 2.547, 14.35], [-3.923, 1.678, 16.197], [-3.669, 4.223, 16.343], [-6.076, 3.346, 16.169], [-1.506, 2.525, 16.379], [-5.817, 5.906, 16.343], [-1.255, 5.074, 16.207], [-2.446, 1.324, 18.508], [-2.192, 3.878, 18.53], [-4.616, 3.039, 18.488], [-7.014, 2.164, 18.534], [-4.34, 5.591, 18.525], [-6.758, 4.707, 18.482], [-0.963, 1.0, 20.703], [-0.702, 3.547, 20.703], [-3.118, 2.698, 20.703], [-5.533, 1.849, 20.703], [-2.857, 5.245, 20.703], [-5.273, 4.396, 20.703], [-4.01, 1.566, 22.89], [-3.749, 4.113, 22.89], [-6.165, 3.264, 22.89], [-1.594, 2.415, 22.89], [-5.904, 5.811, 22.89], [-1.334, 4.962, 22.89]]}, "structure_relaxed_by_DFT": {"cell_angstrom": [[0.521, 5.094, 0.0], [-6.986, 0.0, 0.0], [0.0, 0.0, 28.391]], "elements": ["O", "O", "O", "Al", "Al", "Al", "Al", "O", "O", "O", "O", "O", "O", "Al", "Al", "Al", "Al", "O", "O", "O", "O", "O", "O", "Al", "Al", "Al", "Al", "O", "O", "O", "O", "O", "O", "Al", "Al", "Al", "Al", "O", "O", "O", "Rh", "Rh", "Rh", "Rh", "Rh", "Rh", "Rh", "Rh", "Rh", "Rh", "Rh", "Rh", "Rh", "Rh", "Rh", "Rh", "Rh", "Rh", "Rh", "Rh", "Rh", "Rh", "Rh", "Rh"], "positions_angstrom": [[-1.228, 5.091, 5.5], [-4.003, 1.808, 5.752], [-5.955, 3.285, 5.753], [-2.392, 1.327, 6.387], [-0.582, 3.762, 6.388], [-4.218, 3.486, 6.476], [-5.741, 1.606, 6.475], [-0.517, 1.777, 7.044], [-2.457, 3.316, 7.046], [-4.719, 5.094, 7.277], [-4.98, 2.546, 7.971], [-0.229, 4.333, 8.097], [-2.744, 0.761, 8.097], [-5.553, 4.073, 8.82], [-4.406, 1.021, 8.821], [-0.939, 1.064, 8.76], [-2.034, 4.03, 8.76], [-6.23, 0.78, 9.521], [-3.728, 4.314, 9.521], [-1.486, 2.547, 9.713], [-1.748, -0.001, 10.267], [-3.993, 1.76, 10.473], [-5.968, 3.331, 10.472], [-2.308, 1.496, 11.183], [-0.669, 3.593, 11.181], [-4.171, 3.592, 11.186], [-5.792, 1.497, 11.187], [-0.497, 1.772, 11.871], [-2.482, 3.314, 11.871], [-4.721, 5.09, 12.082], [-4.984, 2.54, 12.687], [-0.255, 4.326, 12.881], [-2.725, 0.759, 12.884], [-5.522, 4.042, 13.635], [-4.451, 1.031, 13.628], [-0.918, 1.081, 13.513], [-2.061, 4.002, 13.515], [-6.254, 0.746, 14.201], [-3.713, 4.33, 14.201], [-1.486, 2.543, 14.312], [-3.932, 1.663, 16.235], [-3.675, 4.204, 16.286], [-6.08, 3.344, 16.204], [-1.517, 2.505, 16.321], [-5.828, 5.897, 16.289], [-1.256, 5.056, 16.258], [-2.438, 1.33, 18.471], [-2.184, 3.885, 18.477], [-4.606, 3.041, 18.46], [-7.012, 2.176, 18.483], [-4.332, 5.593, 18.469], [-6.746, 4.718, 18.457], [-0.952, 1.01, 20.663], [-0.692, 3.557, 20.663], [-3.107, 2.708, 20.663], [-5.523, 1.859, 20.663], [-2.847, 5.255, 20.663], [-5.262, 4.406, 20.663], [-3.999, 1.576, 22.85], [-3.739, 4.123, 22.85], [-6.154, 3.274, 22.85], [-1.584, 2.425, 22.85], [-5.894, 5.821, 22.85], [-1.324, 4.972, 22.85]]}, "run_times": ["search of a film's placings with PET-MAD (64 atoms): 42 s on 16 vCPUs (AMD EPYC).", "r²SCAN+rVV10 relaxation of a slab, 5 runs (24 to 64 atoms): 24 to 165 s each on 16 vCPUs (AMD EPYC, Intel Xeon).", "r²SCAN+rVV10 levels of a slab (64 atoms): 41 s on 16 vCPUs (AMD EPYC)."]}